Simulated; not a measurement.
{"step": "O–H → bare O + H on a nearby anion", "site": "a dangling bond on O, backed by one Si", "place": "5.3 Å into the amorphous SiO₂ from interface 1, strained Si₀.₅Ge₀.₅(001) under SiO₂", "stack": "SiO₂ on strained Si₀.₅Ge₀.₅(001)", "series": ["the step X–H → bare X + H on a nearby anion (X is the site's own atom), at the dangling bonds in a stack of SiO₂ on strained Si₀.₅Ge₀.₅(001)", "X–H → bare X + H on a nearby anion (X is the site's own atom), at the dangling bond that H115 leaves in a stack of SiO₂ on Si(001) (model 3), and in stacks of the same bonding, by the channel's share of Ge"], "model": "The clean cell has 208 atoms and is 10.9 × 10.9 Å in the plane. It repeats 18 Å of Si₀.₅Ge₀.₅ and 12 Å of amorphous SiO₂, with no vacuum. In the plane the Si₀.₅Ge₀.₅ has r²SCAN's lattice constant of Si (a = 5.444 Å). The alloy is ordered, but its atoms that bond to the film's anions are all Si, and so are those that bear H. Its band edges are those of a 16-atom cell, which in r²SCAN lay within 0.06 eV (about 10% of the gap) of the mean of six random 64-atom ones. The film is one small, fully bonded network of about 2.2 g/cm³, which stands in for the glass. The channel's atoms with one, two and three bonds to O number 2, 5 and 2 at interface 1, and 2, 5 and 0 at interface 2. The cell has the bonds of a model of SiO₂ on Si(001). That is one of 48 networks that were annealed by switching bonds under a model of springs, with six H atoms on chosen sorts of site. The learned potential PET-MAD relaxed the lowest, and r²SCAN chose among eight for a low energy, a clean gap, a small field in the channel and a usual density. The cell was aged until 47 anneals and pushes with PET-MAD proposed nothing that r²SCAN put 0.01 eV lower. r²SCAN then relaxed its atoms and its period. A real interface has many local structures, and this is only one. The disorder of so small a cell leaves a built-in field of about 0.5 V/nm in the film, in HSE06, which shifts its levels with depth.", "method": "Plane-wave PAW DFT in our DFT code, with waves that fade out about a cutoff of 510 eV and end at 561, the one k-point (¼, ¼, ¼) and 0.01 eV of Gaussian smearing. A model of springs sketched routes for this step, with its possible partners and the sides from which they meet. A learned potential followed those, and proposed 2 routes. The meta-GGA r²SCAN took a single point at each one's top, and relaxed the ends of the lowest 1, with all atoms free in a fixed lattice. It ran a climbing-image nudged elastic band of five inner images on 1 of them. The screened hybrid HSE06 then relaxed that route's ends and band again. The values in the double range-separated hybrid HISS are single points on HSE06's structures. The values in the GGA RPBE are single points on r²SCAN's structures. The periodic images of each stage's fitted dipole are removed by this study's own model of layered dielectrics. Every functional's start, top and end were solved with a search for lower electronic states. This is one step at one site of one model, and another mechanism can be lower. The energies have no vibrations, tunnelling or temperature.", "known_errors": "Against 10 measured activation energies of H₂'s reaction with dangling bonds and of the H's loss, with zero-point terms, HSE06 was 0.35 eV off on average (16% of their size). That missed our marks, but beat predicting no change between like cases. The others' mean misses were: HISS 0.36 eV (17%), r²SCAN 0.39 eV (18%). At the Si and Ge of a channel, its barriers counted from H₂ in the gas were on average 0.33 eV too low (21%), and its energies to free an H atom 0.48 eV too high (18%). Some of the measured barriers count from H₂ dissolved in the oxide, which could move that first error by 0.1 eV (6%) either way. Those are all in Si, SiGe, SiC or SiO₂, and no other material's, passivant's or step's energy was checked. In 162 cases drawn at random, a wider search from another seed found a top over 0.1 eV lower in r²SCAN for 11, by up to 1.05 eV (65% of its barrier). In 124 cases, VASP's r²SCAN barrier on the same structures differed by 0.01 eV on average (0.9%).", "conventions": "The reaction energy is the end's less the start's. Each is this route's own local minimum, with the reactants or the products side by side, and their lowest form can lie well under it. Atoms keep their numbers in the clean stack, but for added ones and the site's own H, which follow those, and z runs across the layers. Each near atom is given in one periodic image, so a bond may cross the cell's edge. An IAO charge is an atom's charge in our DFT code's intrinsic atomic orbitals.", "bonds_in_HSE06": {"broken": ["O114–H209"], "formed": ["O166–H209"]}, "barrier_eV": {"HSE06": 2.92, "HISS": 3.08, "r²SCAN": 2.89, "RPBE": 2.69}, "reverse_barrier_eV": {"HSE06": 0.44, "HISS": 0.52, "r²SCAN": 0.45, "RPBE": 0.39}, "reaction_energy_eV": {"HSE06": 2.47, "HISS": 2.57, "r²SCAN": 2.43, "RPBE": 2.3}, "agreement_of_the_functionals": {"spread_of_the_barrier": "0.39 eV, or 13% of HSE06's barrier", "all_give_the_reaction_energy_one_sign": true}, "paths": {"HSE06": {"distance_along_it_angstrom": [0.0, 1.3, 2.4, 4.04, 5.31, 6.94, 8.48], "uncorrected_energy_eV": [0.0, 0.12, 0.06, 0.29, 2.92, 2.54, 2.48], "lengths_angstrom": {"O114–H209": [0.96, 0.96, 0.96, 0.96, 1.61, 3.25, 3.59], "O166–H209": [2.99, 3.51, 3.11, 2.53, 1.07, 0.96, 0.97]}}, "r²SCAN": {"distance_along_it_angstrom": [0.0, 1.03, 1.55, 2.85, 3.91, 5.58, 7.1], "uncorrected_energy_eV": [0.0, 0.07, 0.09, 0.45, 2.89, 2.5, 2.45], "lengths_angstrom": {"O114–H209": [0.96, 0.96, 0.96, 0.96, 1.63, 3.3, 3.59], "O166–H209": [3.0, 3.03, 2.98, 2.3, 1.07, 0.97, 0.97]}}}, "hydrogen's_vibrations_in_r²SCAN": {"moving_atoms_with_all_others_held": ["H209"], "harmonic_modes_per_cm": {"start": [444, 874, 3647], "top": ["117i", 1258, 2285], "end": [395, 1034, 3599]}, "zero_point_energy_to_add_eV": {"barrier": {"H": -0.088, "D": -0.062}, "reverse_barrier": {"H": -0.092, "D": -0.065}, "reaction_energy": {"H": 0.004, "D": 0.003}}}, "rates": {"about": "Estimates as (kT/h) exp(−barrier/kT), with any zero-point term above, and with no entropy or tunnelling. They are for atoms that already lie as at that end, so the supply of a reactant isn't in them. A barrier under 0.15 eV has none, nor has a path with no top between its ends, or an end that is held or that lies over a dip. The isotope ratio is from the harmonic partition functions of the modes above. An error of 0.1 eV is a factor of 18 at 125 °C, and of 6 at 400 °C.", "forward at 125 °C": {"log10_per_second": {"HSE06": -22.9, "HISS": -25.0, "r²SCAN": -22.5, "RPBE": -20.0}, "spread_in_decades": 5.0, "rate_over_that_with_D_for_every_moving_H": 2.6}, "forward at 400 °C": {"log10_per_second": {"HSE06": -8.1, "HISS": -9.3, "r²SCAN": -7.8, "RPBE": -6.3}, "spread_in_decades": 3.0, "rate_over_that_with_D_for_every_moving_H": 2.0}, "reverse at 125 °C": {"log10_per_second": {"HSE06": 8.5, "HISS": 7.5, "r²SCAN": 8.4, "RPBE": 9.1}, "spread_in_decades": 1.6, "rate_over_that_with_D_for_every_moving_H": 2.7}, "reverse at 400 °C": {"log10_per_second": {"HSE06": 10.5, "HISS": 9.9, "r²SCAN": 10.5, "RPBE": 10.9}, "spread_in_decades": 1.0, "rate_over_that_with_D_for_every_moving_H": 2.0}}, "electrons_in_HSE06": {"gap of Si₀.₅Ge₀.₅, eV": 0.74, "start": {"iao_charges": {"H209": 0.4, "O114": -0.86, "O166": -0.92}}, "top": {"iao_charges": {"H209": 0.42, "O114": -1.0, "O166": -0.81}, "localised orbitals over the valence edge of Si₀.₅Ge₀.₅": [{"eV": -3.27, "spin": "both", "filling": 1.0, "largest_shares": {"O114": 0.48}}, {"eV": -2.98, "spin": "both", "filling": 1.0, "largest_shares": {"O114": 0.71}}]}, "end": {"iao_charges": {"H209": 0.45, "O114": -1.0, "O166": -0.76}, "localised orbitals over the valence edge of Si₀.₅Ge₀.₅": [{"eV": -2.56, "spin": "both", "filling": 1.0, "largest_shares": {"O114": 0.68}}, {"eV": -2.33, "spin": "both", "filling": 1.0, "largest_shares": {"O114": 0.81}}]}}, "ends_in_HSE06": {"start": [{"atom": "H209", "bonds_angstrom": {"O114": 0.96}}, {"atom": "O114", "bonds_angstrom": {"H209": 0.96, "Si124": 1.611}, "bond_angles_degrees": [120.6]}, {"atom": "O166", "bonds_angstrom": {"Si126": 1.616, "Si124": 1.637}, "bond_angles_degrees": [124.8]}], "end": [{"atom": "H209", "bonds_angstrom": {"O166": 0.966}}, {"atom": "O114", "bonds_angstrom": {"Si124": 1.514}}, {"atom": "O166", "bonds_angstrom": {"H209": 0.966, "Si126": 1.707, "Si124": 1.879}, "bond_angles_degrees": [116.8, 117.7, 117.9]}]}, "near_atoms_in_HSE06_angstrom": {"start": {"H209": [1.06, -1.3, 1.28], "O166": [0.69, 0.44, -1.12], "O114": [0.62, -1.71, 0.53], "Si124": [0.88, -1.18, -0.97], "Si126": [1.43, 1.54, -0.21], "O147": [0.43, 2.17, 0.89], "O168": [2.57, 0.72, 0.59], "O177": [-0.24, -1.92, -1.86], "O157": [2.35, -1.57, -1.52], "O148": [1.84, -0.33, 2.78], "O183": [2.14, 2.73, -1.03], "Si119": [3.02, 0.58, 2.12], "O162": [-0.13, -1.86, 3.63], "O204": [-0.75, 3.62, -2.13], "Si138": [-0.87, -3.28, -2.41], "Si142": [1.14, -0.98, 4.08], "Si127": [3.81, -2.19, -1.31], "O191": [-2.2, 1.88, -3.57], "O158": [4.31, -2.01, 0.22], "Si131": [-1.16, 3.13, -3.61], "O180": [4.43, -0.19, 2.13], "O192": [-0.2, -4.64, -1.8], "O190": [0.19, 2.66, -4.35], "O178": [2.24, -1.91, 4.8], "O208": [2.15, 1.09, -5.15], "Si99": [0.91, 2.04, -5.66]}, "top, those over 0.1 Å from the start": {"H209": [0.0, 0.0, 0.0], "O166": [0.5, 0.42, -0.84], "O114": [0.24, -1.48, 0.58], "Si124": [0.82, -1.42, -0.85], "Si126": [1.5, 1.57, -0.11], "O147": [0.58, 2.25, 1.01], "O177": [-0.1, -2.0, -2.04], "O157": [2.35, -1.59, -1.31], "O148": [1.91, -0.21, 2.87], "O183": [2.16, 2.64, -1.1], "Si138": [-0.86, -3.35, -2.49], "O158": [4.44, -2.06, 0.25]}, "end, those over 0.1 Å from the start": {"H209": [0.76, 0.71, -2.16], "O166": [0.77, 0.47, -1.23], "O114": [0.62, -1.46, 0.69], "Si124": [0.89, -1.36, -0.79], "O148": [1.86, -0.1, 2.94], "O178": [2.31, -1.93, 4.73]}}, "run_times": ["r²SCAN relaxation in our DFT code (208 atoms): 57 s on 16 vCPUs (AMD EPYC).", "r²SCAN single point with a search for lower states in our DFT code, 4 runs (208 atoms): 113 to 601 s each on 16 vCPUs (AMD EPYC, Intel Xeon).", "sketches of the reaction's routes from a model of springs: 5 s on 2 vCPUs (AMD EPYC).", "searches for saddles and their ends with a learned potential, and not DFT (208 atoms): 36 s on one shared H100.", "r²SCAN single point in our DFT code, 2 runs (208 atoms): 35 to 80 s each on 16 vCPUs (AMD EPYC, Intel Xeon).", "r²SCAN relaxation of a reaction's end in our DFT code, 2 runs (208 atoms): 155 to 224 s each on 16 vCPUs (Intel Xeon).", "r²SCAN elastic band in our DFT code (208 atoms): 1,374 s on 16 vCPUs (AMD EPYC).", "HSE06 relaxation in our DFT code (208 atoms): 292 s on 16 vCPUs (AMD EPYC).", "HSE06 single point with a search for lower states in our DFT code (208 atoms): 31 s on one H200.", "HSE06 relaxation of a reaction's end in our DFT code, 2 runs (208 atoms): 260 to 559 s each on 16 vCPUs (AMD EPYC, AMD EPYC 9755).", "HSE06 elastic band in our DFT code (208 atoms): 2,319 s on 32 vCPUs (AMD EPYC).", "HSE06 single point with a search for lower states in our DFT code, 3 runs (208 atoms): 477 to 1,087 s each on 32 vCPUs (AMD EPYC, Intel Xeon).", "HISS single point with a search for lower states in our DFT code, 3 runs (208 atoms): 575 to 1,703 s each on 32 vCPUs (AMD EPYC, Intel Xeon).", "HISS single point with a search for lower states in our DFT code (208 atoms): 64 s on one H100.", "RPBE single point with a search for lower states in our DFT code, 4 runs (208 atoms): 84 to 111 s each on 16 vCPUs (AMD EPYC, Intel Xeon, Intel Xeon 6975P-C).", "r²SCAN displacements of hydrogen in our DFT code, 3 runs (208 atoms): 336 to 352 s each on 16 vCPUs (Intel Xeon)."]}